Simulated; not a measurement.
{"formula": "Cu2CdGeTe3Se", "space_group": "Cm", "property": "dielectric response", "method": {"name": "r²SCAN perturbation theory for the field, and r²SCAN+rVV10 finite displacements for the vibrations, at 0 K", "program": "dft", "known_error": "In our tests against measurements, in r²SCAN, electronic permittivities were typically 5% off (81 crystals)."}, "notes": ["The remaining notes are on the crystal's structure and ground state.", "r²SCAN+rVV10 puts Cu's and Ag's filled d levels too high, so such a compound's gap is typically 0.6 to 1.1 eV too narrow, and can close.", "With spin–orbit coupling a gap in r²SCAN+rVV10 is usually too narrow, so it needn't be nearer the real one than the gap without."], "caution": "Some of these results are doubtful; see the notes after them.", "structure": {"cell": {"a": 8.552, "b": 8.569, "c": 7.204, "beta": 125.82}, "sites": [["Cu", "4b", 0, 0.2371, 0], ["Cd", "2a", 0.4844, 0, 0.4763], ["Ge", "2a", 0.0068, 0, 0.4819], ["Te", "2a", 0.628, 0, 0.2081], ["Te", "4b", 0.1345, 0.2369, 0.7635], ["Se", "2a", 0.0988, 0, 0.2198]], "relaxed_in": "r²SCAN+rVV10", "starting_structure": "a calculated one from the Open Quantum Materials Database"}, "values": {"static_permittivity": null, "electronic_permittivity": null, "ionic_permittivity": null, "refractive_index": null, "principal_refractive_indices": null, "birefringence": null, "reflectance_below_the_gap": null, "electronic_polarisability_Å3_per_formula_unit": null, "static_permittivity_tensor": null, "electronic_permittivity_tensor": null, "born_charges_e": null, "infrared_active_frequencies_cm-1": null, "permittivity_that_each_adds": null, "other_optical_frequencies_cm-1": null, "highest_polar_longitudinal_frequency_cm-1": null}, "ground_state": {"method": "r²SCAN+rVV10", "program": "dft", "energy_above_hull_meV_per_atom": 25, "magnetic_order": "none"}, "notes_on_the_results": {"notes": ["The numbers that follow are only as calculated, and are too unsure to count as results. In r²SCAN+rVV10 the least direct gap is only 0.17 eV, under our limit of 0.3 eV, below which the response to a field may not be converged.", "Electronic permittivity ε∞, with the ions held: 14.11 along b, and from 13.69 to 15.89 in the plane of a and c, with a mean of 14.56. Well below the gap and above the vibrations, the mean gives a refractive index of 3.816, and the birefringence is 0.286. The least direct gap is only 0.17 eV in r²SCAN, whose gaps are usually too narrow, so the electronic permittivity and the figures that follow from it may be too large. In our tests r²SCAN's ε∞ was 7% above measurement in GaAs, but 29% in Cu₂O, whose band edge has d states.", "Born charges in e, as means over directions: Cu +0.86 (principal values +0.60, +0.93 and +1.04), Cd +2.44 (principal values +2.14, +2.54 and +2.66), Ge +2.32 (principal values +2.04, +2.21 and +2.72), Te1 −1.41 (principal values −2.25, −0.99 and −0.98), Te2 −1.47 (principal values −2.31, −1.37 and −0.73), Se −2.14 (principal values −2.99, −1.91 and −1.51).", "Static permittivity, with the ions free and the cell held: 16.4 along b, and from 16.1 to 17.5 in the plane of a and c, with a mean of 16.7. Of the 2.12 that the ions add to the mean permittivity, 0.25 comes from the vibration at 136 cm⁻¹ (kinetic energy 46% Cd, 28% Cu and 24% Te), 0.22 from that at 240 cm⁻¹ (65% Ge and 26% Se) and 0.21 from that at 218 cm⁻¹ (66% Ge, 20% Te and 13% Se). The lowest vibration that adds 0.1 or more is at 134 cm⁻¹ (48% Te, 32% Cd and 19% Cu), and adds 0.18. The polar vibrations' mean frequency, weighted by what each adds and taken over inverse squares, is 153 cm⁻¹. That leaves out those under 64 cm⁻¹, which together add only 0.09.", "Optical vibrations at Γ, without the longitudinal shift, run from 42 to 240 cm⁻¹, and number 21. The lowest optical vibration's kinetic energy is 38% Te, 28% Cd and 24% Cu, and the highest one's 65% Ge and 26% Se. With the field that a long polar wave brings, the highest frequency in any direction is 245 cm⁻¹.", "Spin–orbit coupling closes the gap in r²SCAN+rVV10, so these values, which leave it out, may be far off."]}, "run_times": {"this_property": ["r²SCAN+rVV10 finite-difference Γ-point phonons with their ground state (8 atoms, 180 k-points): 4.0 min on 16 vCPUs (AMD EPYC).", "r²SCAN DFPT permittivity and Born charges with their ground state (8 atoms, 180 k-points, 1,100-point k-mesh for the density and further k-points of its own for the field's response): 5.0 min on 16 vCPUs (AMD EPYC).", "Together these used 2.4 vCPU-hours."]}}